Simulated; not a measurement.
{"series": "A molecule breaks one of a surface atom's bonds (the proton's relay: none; the surface: β-Si₃N₄(0001) with 6.0 F and 6.0 NH per nm²; the site: 1; the bond: to *N (a back bond); the atom's end groups: F; the atom's bonds to the solid: 3)", "what_changes": "the etchant", "about": "These values are gathered from the members' own records, and the series may have further members that aren't given here. A pair of members is compared in the methods that have both. The methods disagree on it if two put it in opposite orders, each by more than any stated margin, and it's otherwise too close to tell if one is within that margin. Signs are counted likewise. A percentage is null where the mean size is within the margin. Agreement between methods doesn't show that they're right.", "quantities": [{"quantity": "the barrier from the lowest earlier minimum on the surface to the saddle, in eV", "methods_and_checks": ["Plane-wave PAW DFT on slabs in VASP 6.6.1, with no zero-point terms. A learned potential proposed the structures, r²SCAN+rVV10 converged them, and any other method is a single point on those. Where 17 saddles from the same search were set against experiments, mostly for small molecules on silicon and metals, r²SCAN+rVV10's energy from the gas was off by 0.38 eV on average (70% of their mean size), and too low in 16. Against seven measured activation energies of eliminations from silanes, halodisilanes and germanes in the gas, r²SCAN+rVV10 with zero-point terms was off by 0.18 eV on average (8%), and missed our mark on the changes between like reactions (0.28 eV off, or about 100% of their mean size). On those molecules ωB97M-V (7%) and CCSD(T) (5%) met our marks. The highest step of one atom's removal didn't predict the measured activation energies of eight whole etches of Si and SiO₂, and missed our mark. Three of those, all by halogens or their atoms, had a stage for which no path to a stable product was found, and the other five were off by 0.8 eV on average (about 80%). These checks, and any counts of repeated searches, are from calculations in our DFT code, another code. The quickest 26 of 28 steps that were searched afresh in both codes had the same sort of outcome, though in one a search found only a part of the path. Their r²SCAN+rVV10 barriers and other energies differed by a mean 0.018 eV (under 2%), and by at most 0.05 eV but for two reaction energies (0.13 and 0.28 eV), whose searches probably found different products. The other 2 weren't compared. RPBE has no dispersion term, so can put a state that dispersion binds, as it does a large adsorbed molecule, far too high. The methods' agreement is therefore also counted without it. A value “on a cluster” is a hybrid's on the slab, corrected to the named method on a cluster that is cut from it, and so isn't independent of that hybrid's."], "members": [{"member": "HCl", "note": "Only a later part of the step has a saddle."}, {"member": "HF", "note": "Its own record lists a doubt.", "r²SCAN+rVV10": 1.24, "HSE06-D3(BJ)": 1.35, "rev-vdW-DF2": 1.19, "RPBE": 1.37}, {"member": "H₂O", "note": "Its own record lists a doubt.", "r²SCAN+rVV10": 1.74, "CCSD(T) on a cluster": 1.92, "HSE06-D3(BJ)": 1.83, "rev-vdW-DF2": 1.68, "RPBE": 1.92, "ωB97M-V on a cluster": 1.86}], "agreement": {"margin": 0.03, "all methods but RPBE and CCSD(T) on a cluster and ωB97M-V on a cluster": {"on_each_member's_sign": {"agree": 2, "disagree": 0}, "on_each_pair's_order": {"agree": 1, "disagree": 0}}, "all methods": {"on_each_member's_sign": {"agree": 2, "disagree": 0}, "on_each_pair's_order": {"agree": 1, "disagree": 0}}, "HSE06-D3(BJ) against r²SCAN+rVV10": {"on_each_member's_sign": {"agree": 2, "disagree": 0}, "on_each_pair's_order": {"agree": 1, "disagree": 0}, "mean_difference": 0.1, "mean_absolute_difference_as_percent_of_the_mean_size": 6.7, "mean_absolute_difference_in_changes_between_members_as_percent_of_their_mean_size": 4.0}, "rev-vdW-DF2 against r²SCAN+rVV10": {"on_each_member's_sign": {"agree": 2, "disagree": 0}, "on_each_pair's_order": {"agree": 1, "disagree": 0}, "mean_difference": -0.055, "mean_absolute_difference_as_percent_of_the_mean_size": 3.7, "mean_absolute_difference_in_changes_between_members_as_percent_of_their_mean_size": 2.0}, "RPBE against r²SCAN+rVV10": {"on_each_member's_sign": {"agree": 2, "disagree": 0}, "on_each_pair's_order": {"agree": 1, "disagree": 0}, "mean_difference": 0.155, "mean_absolute_difference_as_percent_of_the_mean_size": 10.4, "mean_absolute_difference_in_changes_between_members_as_percent_of_their_mean_size": 10.0}}}, {"quantity": "the largest rise on the whole way from the reactants to the products, any desorption included, in eV", "methods_and_checks": ["Plane-wave PAW DFT on slabs in VASP 6.6.1, with no zero-point terms. A learned potential proposed the structures, r²SCAN+rVV10 converged them, and any other method is a single point on those. Where 17 saddles from the same search were set against experiments, mostly for small molecules on silicon and metals, r²SCAN+rVV10's energy from the gas was off by 0.38 eV on average (70% of their mean size), and too low in 16. Against seven measured activation energies of eliminations from silanes, halodisilanes and germanes in the gas, r²SCAN+rVV10 with zero-point terms was off by 0.18 eV on average (8%), and missed our mark on the changes between like reactions (0.28 eV off, or about 100% of their mean size). On those molecules ωB97M-V (7%) and CCSD(T) (5%) met our marks. The highest step of one atom's removal didn't predict the measured activation energies of eight whole etches of Si and SiO₂, and missed our mark. Three of those, all by halogens or their atoms, had a stage for which no path to a stable product was found, and the other five were off by 0.8 eV on average (about 80%). These checks, and any counts of repeated searches, are from calculations in our DFT code, another code. The quickest 26 of 28 steps that were searched afresh in both codes had the same sort of outcome, though in one a search found only a part of the path. Their r²SCAN+rVV10 barriers and other energies differed by a mean 0.018 eV (under 2%), and by at most 0.05 eV but for two reaction energies (0.13 and 0.28 eV), whose searches probably found different products. The other 2 weren't compared. RPBE has no dispersion term, so can put a state that dispersion binds, as it does a large adsorbed molecule, far too high. The methods' agreement is therefore also counted without it. A value “on a cluster” is a hybrid's on the slab, corrected to the named method on a cluster that is cut from it, and so isn't independent of that hybrid's."], "members": [{"member": "HCl", "note": "Only a later part of the step has a saddle."}, {"member": "HF", "note": "Its own record lists a doubt.", "r²SCAN+rVV10": 1.24, "HSE06-D3(BJ)": 1.35, "rev-vdW-DF2": 1.19, "RPBE": 1.37}, {"member": "H₂O", "note": "Its own record lists a doubt.", "r²SCAN+rVV10": 1.74, "CCSD(T) on a cluster": 1.92, "HSE06-D3(BJ)": 1.83, "rev-vdW-DF2": 1.68, "RPBE": 1.92, "ωB97M-V on a cluster": 1.86}], "agreement": {"margin": 0.03, "all methods but RPBE and CCSD(T) on a cluster and ωB97M-V on a cluster": {"on_each_member's_sign": {"agree": 2, "disagree": 0}, "on_each_pair's_order": {"agree": 1, "disagree": 0}}, "all methods": {"on_each_member's_sign": {"agree": 2, "disagree": 0}, "on_each_pair's_order": {"agree": 1, "disagree": 0}}, "HSE06-D3(BJ) against r²SCAN+rVV10": {"on_each_member's_sign": {"agree": 2, "disagree": 0}, "on_each_pair's_order": {"agree": 1, "disagree": 0}, "mean_difference": 0.1, "mean_absolute_difference_as_percent_of_the_mean_size": 6.7, "mean_absolute_difference_in_changes_between_members_as_percent_of_their_mean_size": 4.0}, "rev-vdW-DF2 against r²SCAN+rVV10": {"on_each_member's_sign": {"agree": 2, "disagree": 0}, "on_each_pair's_order": {"agree": 1, "disagree": 0}, "mean_difference": -0.055, "mean_absolute_difference_as_percent_of_the_mean_size": 3.7, "mean_absolute_difference_in_changes_between_members_as_percent_of_their_mean_size": 2.0}, "RPBE against r²SCAN+rVV10": {"on_each_member's_sign": {"agree": 2, "disagree": 0}, "on_each_pair's_order": {"agree": 1, "disagree": 0}, "mean_difference": 0.155, "mean_absolute_difference_as_percent_of_the_mean_size": 10.4, "mean_absolute_difference_in_changes_between_members_as_percent_of_their_mean_size": 10.0}}}, {"quantity": "the saddle's energy from the gas, in eV", "methods_and_checks": ["Plane-wave PAW DFT on slabs in VASP 6.6.1, with no zero-point terms. A learned potential proposed the structures, r²SCAN+rVV10 converged them, and any other method is a single point on those. Where 17 saddles from the same search were set against experiments, mostly for small molecules on silicon and metals, r²SCAN+rVV10's energy from the gas was off by 0.38 eV on average (70% of their mean size), and too low in 16. Against seven measured activation energies of eliminations from silanes, halodisilanes and germanes in the gas, r²SCAN+rVV10 with zero-point terms was off by 0.18 eV on average (8%), and missed our mark on the changes between like reactions (0.28 eV off, or about 100% of their mean size). On those molecules ωB97M-V (7%) and CCSD(T) (5%) met our marks. The highest step of one atom's removal didn't predict the measured activation energies of eight whole etches of Si and SiO₂, and missed our mark. Three of those, all by halogens or their atoms, had a stage for which no path to a stable product was found, and the other five were off by 0.8 eV on average (about 80%). These checks, and any counts of repeated searches, are from calculations in our DFT code, another code. The quickest 26 of 28 steps that were searched afresh in both codes had the same sort of outcome, though in one a search found only a part of the path. Their r²SCAN+rVV10 barriers and other energies differed by a mean 0.018 eV (under 2%), and by at most 0.05 eV but for two reaction energies (0.13 and 0.28 eV), whose searches probably found different products. The other 2 weren't compared. RPBE has no dispersion term, so can put a state that dispersion binds, as it does a large adsorbed molecule, far too high. The methods' agreement is therefore also counted without it. A value “on a cluster” is a hybrid's on the slab, corrected to the named method on a cluster that is cut from it, and so isn't independent of that hybrid's."], "members": [{"member": "HCl", "note": "Only a later part of the step has a saddle."}, {"member": "HF", "note": "Its own record lists a doubt.", "r²SCAN+rVV10": 0.84, "CCSD(T) on a cluster": 1.16, "HSE06-D3(BJ)": 1.03, "rev-vdW-DF2": 0.87, "RPBE": 1.35, "ωB97M-V on a cluster": 1.04}, {"member": "H₂O", "note": "Its own record lists a doubt.", "r²SCAN+rVV10": 1.29, "CCSD(T) on a cluster": 1.56, "HSE06-D3(BJ)": 1.44, "rev-vdW-DF2": 1.29, "RPBE": 1.86, "ωB97M-V on a cluster": 1.48}], "agreement": {"margin": 0.03, "all methods but CCSD(T) on a cluster and RPBE and ωB97M-V on a cluster": {"on_each_member's_sign": {"agree": 2, "disagree": 0}, "on_each_pair's_order": {"agree": 1, "disagree": 0}}, "all methods": {"on_each_member's_sign": {"agree": 2, "disagree": 0}, "on_each_pair's_order": {"agree": 1, "disagree": 0}}, "HSE06-D3(BJ) against r²SCAN+rVV10": {"on_each_member's_sign": {"agree": 2, "disagree": 0}, "on_each_pair's_order": {"agree": 1, "disagree": 0}, "mean_difference": 0.17, "mean_absolute_difference_as_percent_of_the_mean_size": 16.0, "mean_absolute_difference_in_changes_between_members_as_percent_of_their_mean_size": 8.9}, "rev-vdW-DF2 against r²SCAN+rVV10": {"on_each_member's_sign": {"agree": 2, "disagree": 0}, "on_each_pair's_order": {"agree": 1, "disagree": 0}, "mean_difference": 0.015, "mean_absolute_difference_as_percent_of_the_mean_size": 1.4, "mean_absolute_difference_in_changes_between_members_as_percent_of_their_mean_size": 6.7}, "CCSD(T) on a cluster against r²SCAN+rVV10": {"on_each_member's_sign": {"agree": 2, "disagree": 0}, "on_each_pair's_order": {"agree": 1, "disagree": 0}, "mean_difference": 0.295, "mean_absolute_difference_as_percent_of_the_mean_size": 27.7, "mean_absolute_difference_in_changes_between_members_as_percent_of_their_mean_size": 11.1}, "RPBE against r²SCAN+rVV10": {"on_each_member's_sign": {"agree": 2, "disagree": 0}, "on_each_pair's_order": {"agree": 1, "disagree": 0}, "mean_difference": 0.54, "mean_absolute_difference_as_percent_of_the_mean_size": 50.7, "mean_absolute_difference_in_changes_between_members_as_percent_of_their_mean_size": 13.3}, "ωB97M-V on a cluster against r²SCAN+rVV10": {"on_each_member's_sign": {"agree": 2, "disagree": 0}, "on_each_pair's_order": {"agree": 1, "disagree": 0}, "mean_difference": 0.195, "mean_absolute_difference_as_percent_of_the_mean_size": 18.3, "mean_absolute_difference_in_changes_between_members_as_percent_of_their_mean_size": 2.2}}}, {"quantity": "the adsorption energy, in eV", "methods_and_checks": ["Plane-wave PAW DFT on slabs in VASP 6.6.1, with no zero-point terms. A learned potential proposed the structures, r²SCAN+rVV10 converged them, and any other method is a single point on those. Where 17 saddles from the same search were set against experiments, mostly for small molecules on silicon and metals, r²SCAN+rVV10's energy from the gas was off by 0.38 eV on average (70% of their mean size), and too low in 16. Against seven measured activation energies of eliminations from silanes, halodisilanes and germanes in the gas, r²SCAN+rVV10 with zero-point terms was off by 0.18 eV on average (8%), and missed our mark on the changes between like reactions (0.28 eV off, or about 100% of their mean size). On those molecules ωB97M-V (7%) and CCSD(T) (5%) met our marks. The highest step of one atom's removal didn't predict the measured activation energies of eight whole etches of Si and SiO₂, and missed our mark. Three of those, all by halogens or their atoms, had a stage for which no path to a stable product was found, and the other five were off by 0.8 eV on average (about 80%). These checks, and any counts of repeated searches, are from calculations in our DFT code, another code. The quickest 26 of 28 steps that were searched afresh in both codes had the same sort of outcome, though in one a search found only a part of the path. Their r²SCAN+rVV10 barriers and other energies differed by a mean 0.018 eV (under 2%), and by at most 0.05 eV but for two reaction energies (0.13 and 0.28 eV), whose searches probably found different products. The other 2 weren't compared. RPBE has no dispersion term, so can put a state that dispersion binds, as it does a large adsorbed molecule, far too high. The methods' agreement is therefore also counted without it. A value “on a cluster” is a hybrid's on the slab, corrected to the named method on a cluster that is cut from it, and so isn't independent of that hybrid's."], "members": [{"member": "HCl", "note": "Its own record lists a doubt. Its path starts with one bond already parted, for which no saddle was located.", "r²SCAN+rVV10": -0.27, "CCSD(T) on a cluster": -0.25, "HSE06-D3(BJ)": -0.28, "rev-vdW-DF2": -0.23, "RPBE": 0.09, "ωB97M-V on a cluster": -0.25}, {"member": "HF", "note": "Its own record lists a doubt.", "r²SCAN+rVV10": -0.39, "HSE06-D3(BJ)": -0.32, "rev-vdW-DF2": -0.32, "RPBE": -0.02}, {"member": "H₂O", "note": "Its own record lists a doubt.", "r²SCAN+rVV10": -0.45, "CCSD(T) on a cluster": -0.36, "HSE06-D3(BJ)": -0.39, "rev-vdW-DF2": -0.39, "RPBE": -0.06, "ωB97M-V on a cluster": -0.38}], "agreement": {"margin": 0.03, "all methods but CCSD(T) on a cluster and RPBE and ωB97M-V on a cluster": {"on_each_member's_sign": {"agree": 3, "disagree": 0}, "on_each_pair's_order": {"agree": 3, "disagree": 0}}, "all methods": {"on_each_member's_sign": {"agree": 1, "disagree": 1, "too_close_to_tell": 1}, "on_each_pair's_order": {"agree": 3, "disagree": 0}}, "HSE06-D3(BJ) against r²SCAN+rVV10": {"on_each_member's_sign": {"agree": 3, "disagree": 0}, "on_each_pair's_order": {"agree": 3, "disagree": 0}, "mean_difference": 0.04, "mean_absolute_difference_as_percent_of_the_mean_size": 12.6, "mean_absolute_difference_in_changes_between_members_as_percent_of_their_mean_size": 44.4}, "rev-vdW-DF2 against r²SCAN+rVV10": {"on_each_member's_sign": {"agree": 3, "disagree": 0}, "on_each_pair's_order": {"agree": 3, "disagree": 0}, "mean_difference": 0.0567, "mean_absolute_difference_as_percent_of_the_mean_size": 15.3, "mean_absolute_difference_in_changes_between_members_as_percent_of_their_mean_size": 16.7}, "RPBE against r²SCAN+rVV10": {"on_each_member's_sign": {"agree": 1, "disagree": 1, "too_close_to_tell": 1}, "on_each_pair's_order": {"agree": 3, "disagree": 0}, "mean_difference": 0.373, "mean_absolute_difference_as_percent_of_the_mean_size": 100.9, "mean_absolute_difference_in_changes_between_members_as_percent_of_their_mean_size": 16.7}, "CCSD(T) on a cluster against r²SCAN+rVV10": {"on_each_member's_sign": {"agree": 2, "disagree": 0}, "on_each_pair's_order": {"agree": 1, "disagree": 0}, "mean_difference": 0.055, "mean_absolute_difference_as_percent_of_the_mean_size": 15.3, "mean_absolute_difference_in_changes_between_members_as_percent_of_their_mean_size": 38.9}, "ωB97M-V on a cluster against r²SCAN+rVV10": {"on_each_member's_sign": {"agree": 2, "disagree": 0}, "on_each_pair's_order": {"agree": 1, "disagree": 0}, "mean_difference": 0.045, "mean_absolute_difference_as_percent_of_the_mean_size": 12.5, "mean_absolute_difference_in_changes_between_members_as_percent_of_their_mean_size": 27.8}}}, {"quantity": "the reaction energy, in eV", "methods_and_checks": ["Plane-wave PAW DFT on slabs in VASP 6.6.1, with no zero-point terms. A learned potential proposed the structures, r²SCAN+rVV10 converged them, and any other method is a single point on those. Where 17 saddles from the same search were set against experiments, mostly for small molecules on silicon and metals, r²SCAN+rVV10's energy from the gas was off by 0.38 eV on average (70% of their mean size), and too low in 16. Against seven measured activation energies of eliminations from silanes, halodisilanes and germanes in the gas, r²SCAN+rVV10 with zero-point terms was off by 0.18 eV on average (8%), and missed our mark on the changes between like reactions (0.28 eV off, or about 100% of their mean size). On those molecules ωB97M-V (7%) and CCSD(T) (5%) met our marks. The highest step of one atom's removal didn't predict the measured activation energies of eight whole etches of Si and SiO₂, and missed our mark. Three of those, all by halogens or their atoms, had a stage for which no path to a stable product was found, and the other five were off by 0.8 eV on average (about 80%). These checks, and any counts of repeated searches, are from calculations in our DFT code, another code. The quickest 26 of 28 steps that were searched afresh in both codes had the same sort of outcome, though in one a search found only a part of the path. Their r²SCAN+rVV10 barriers and other energies differed by a mean 0.018 eV (under 2%), and by at most 0.05 eV but for two reaction energies (0.13 and 0.28 eV), whose searches probably found different products. The other 2 weren't compared. RPBE has no dispersion term, so can put a state that dispersion binds, as it does a large adsorbed molecule, far too high. The methods' agreement is therefore also counted without it. A value “on a cluster” is a hybrid's on the slab, corrected to the named method on a cluster that is cut from it, and so isn't independent of that hybrid's."], "members": [{"member": "HCl", "note": "Its own record lists a doubt. It's to the lowest product found, which is at another bond or site than the path. The path's own is +1.35 eV in r²SCAN+rVV10. ", "r²SCAN+rVV10": 0.26, "HSE06-D3(BJ)": 0.34, "rev-vdW-DF2": 0.33, "RPBE": 0.68}, {"member": "HF", "note": "Its own record lists a doubt. It's to the lowest product found, which is at another bond or site than the path. The path's own is +0.01 eV in r²SCAN+rVV10. ", "r²SCAN+rVV10": -0.34, "HSE06-D3(BJ)": -0.14, "rev-vdW-DF2": -0.18, "RPBE": 0.08}, {"member": "H₂O", "note": "Its own record lists a doubt. It's to the lowest product found, which is at another bond or site than the path. The path's own is +0.65 eV in r²SCAN+rVV10.", "r²SCAN+rVV10": 0.01, "HSE06-D3(BJ)": 0.16, "rev-vdW-DF2": 0.12, "RPBE": 0.52}], "agreement": {"margin": 0.03, "all methods but RPBE": {"on_each_member's_sign": {"agree": 2, "disagree": 0, "too_close_to_tell": 1}, "on_each_pair's_order": {"agree": 3, "disagree": 0}}, "all methods": {"on_each_member's_sign": {"agree": 1, "disagree": 1, "too_close_to_tell": 1}, "on_each_pair's_order": {"agree": 3, "disagree": 0}}, "HSE06-D3(BJ) against r²SCAN+rVV10": {"on_each_member's_sign": {"agree": 2, "disagree": 0, "too_close_to_tell": 1}, "on_each_pair's_order": {"agree": 3, "disagree": 0}, "mean_difference": 0.143, "mean_absolute_difference_as_percent_of_the_mean_size": 70.5, "mean_absolute_difference_in_changes_between_members_as_percent_of_their_mean_size": 20.0}, "rev-vdW-DF2 against r²SCAN+rVV10": {"on_each_member's_sign": {"agree": 2, "disagree": 0, "too_close_to_tell": 1}, "on_each_pair's_order": {"agree": 3, "disagree": 0}, "mean_difference": 0.113, "mean_absolute_difference_as_percent_of_the_mean_size": 55.7, "mean_absolute_difference_in_changes_between_members_as_percent_of_their_mean_size": 15.0}, "RPBE against r²SCAN+rVV10": {"on_each_member's_sign": {"agree": 1, "disagree": 1, "too_close_to_tell": 1}, "on_each_pair's_order": {"agree": 3, "disagree": 0}, "mean_difference": 0.45, "mean_absolute_difference_as_percent_of_the_mean_size": 221.3, "mean_absolute_difference_in_changes_between_members_as_percent_of_their_mean_size": 15.0}}}]}